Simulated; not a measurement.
{"formula": "B4C", "space_group": "Cm", "property": "band gap under pressure", "method": {"name": "r²SCAN, from cells of slightly less and more volume with the shape and atoms relaxed, at 0 K", "program": "dft", "known_error": "In our tests of r²SCAN on nine mostly stiff crystals without moments, the gap's dE/d ln V was on average 1.0 eV from the measured one and its dE/dP 7 meV per GPa, though a soft crystal's error per GPa can be many times that."}, "notes": ["The remaining notes are on the crystal's structure and ground state.", "The gap in r²SCAN is typically 20 to 30% too narrow, by our tests."], "caution": "Some of these results are doubtful; see the notes after them.", "structure": {"cell": {"a": 8.753, "b": 5.594, "c": 5.045, "beta": 118.8}, "sites": [["B", "2a", 0, 0, 0], ["B", "2a", 0.1852, 0, 0.6568], ["B", "2a", 0.3834, 0, 0.6312], ["B", "2a", 0.6939, 0, 0.8083], ["B", "4b", 0.0249, 0.1625, 0.324], ["B", "4b", 0.1327, 0.2568, 0.1185], ["B", "4b", 0.2509, 0.2543, 0.5141], ["B", "4b", 0.3566, 0.161, 0.304], ["C", "2a", 0.1965, 0, 0.9944], ["C", "2a", 0.5729, 0, 0.9232], ["C", "2a", 0.8177, 0, 0.701]], "relaxed_in": "r²SCAN", "starting_structure": "a calculated one from the Alexandria database"}, "values": {"gap_slope_with_pressure_meV_per_GPa": -2.8, "gap_slope_with_log_volume_eV": 0.69, "least_direct_gap_slope_with_log_volume_eV": -0.64, "hydrostatic_bulk_modulus_GPa": 245}, "measured": ["Measured on B4C (R-3m): bulk modulus 255 GPa.", "Measured on B4C (R-3m): bulk modulus 234.9 GPa (ceramic, 298 K, ultrasonic).", "Measured on B4C (R-3m): bulk modulus 247 GPa."], "ground_state": {"method": "r²SCAN", "program": "dft", "energy_above_hull_meV_per_atom": 0, "band_gap_eV": 3.22, "magnetic_order": "none"}, "notes_on_the_results": {"notes": ["With 2% less and more volume (steps of 0.02 in ln V), and the shape and atoms relaxed, the pressure changes by +5.08 and −4.74 GPa, which is a bulk modulus of 245 GPa. Each 1% of volume changes a by 0.35%, b by 0.33% and c by 0.36%, and the angles too.", "The r²SCAN gap changes by −14 meV when squeezed and by +13 meV when stretched, so dE/d ln V is 0.69 eV and dE/dP is −2.8 meV per GPa.", "The least direct gap changes by +12 meV when squeezed and by −13 meV when stretched, so its dE/d ln V is −0.64 eV and its dE/dP is 2.6 meV per GPa.", "A slope of under 1 eV in the volume is within the method's error, so even its sign is unsure."]}, "run_times": {"this_property": ["r²SCAN relaxation in a fixed cell, 7 runs (15 atoms, 392 k-points): from 14 s (2 steps) to 41 s (5 steps) on 16 vCPUs, summing to 3.5 min.", "r²SCAN single point with band energies, 3 runs (15 atoms, 80 k-points): from 6 s (bands at 76 k-points) to 6 s (bands at 77 k-points) on 4 vCPUs (AMD EPYC), summing to 18 s.", "Together these used 56 vCPU-minutes."]}}